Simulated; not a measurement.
{"property": "XPS core-level shifts at a defect", "host": "silicon", "formula": "Si", "space_group": "Fd-3m", "defect": "As on a site of Si next to Se on a site of Si", "symbol": "As_Si–Se_Si(+1)", "charge": 1, "series": ["Core-level shifts of As in silicon", "Core-level shifts of Se in silicon", "Core-level shifts of the host's atoms around a guest on a site of Si next to Se on a site of Si in silicon"], "method": "Every value is calculated by DFT, and not measured, in the plane-wave PAW program VASP 6.6.1. The cell has 216 sites, on a lattice from r²SCAN in our DFT code, with one mean-value k-point, a cutoff of 320 eV and the PAW files As_GW, Se_GW and Si_GW. The start is the lowest state of this charge in an earlier search of many sites, shapes and spins, in r²SCAN and HSE06. Its relaxation is in the meta-GGA r²SCAN, as a closed shell. That state's bonds, charges and core levels are used to choose at most three atoms, within 5.5 Å of the defect. On that structure, r²SCAN, the screened hybrid HSE06 and the GGA PBEsol give each one's binding energy as the difference of two total energies (ΔSCF), without and with a whole core hole. Its electron leaves the cell, the valence electrons relax, and the atoms and the other core electrons are held. The hole has no spin, and there is no spin–orbit coupling. Such an energy holds a constant of the PAW file, so only its shift is given, from a reference in the same supercell. Our own code aligns each cell with the perfect one by its far atoms' core levels, and takes out the potential of a charged defect's images, as Kumagai and Oba's point charges (Phys. Rev. B 89, 195205) in the crystal's calculated static permittivity. The warm-ups start from neutral atoms' density, which in a charged cell draws a harmless warning from VASP's mixer (BRMIX).", "definitions": "A positive shift is to a higher binding energy. It's that between two peaks of one sample, with one Fermi level, in the limit of few defects. A defect that moves the Fermi level also moves all the peaks together, which isn't counted. A charged defect's own potential is counted, with no screening by free carriers or by a nearby defect of the other sign. The initial-state part is from the Kohn–Sham core level in the ground state, and the screening part is the rest, which is negative where the electrons screen the hole better than at the reference. The final state is the one that an SCF with a closed shell reached, and there are no satellites, widths or intensities. Few atoms lie beside a dilute defect, so a shift doesn't show that its peak could be seen. A small v is a vacancy.", "lab_check": "This method missed its lab check, whose mark was a mean miss of 25%. On 36 shifts of a host's atom with one or two known bonds changed, r²SCAN's mean miss was 0.63 eV, or 56% of the measured shifts' mean size (59% in HSE06 and 52% in PBEsol). Of the 34 that were measured at 0.3 eV or more, it gave 33 the right sign and 1 almost no shift, but it gave the smaller shift of Si–H in silicon the wrong sign. All are lines of O, C, Si, Ge or As, so no metal's line was checked, and none was measured at a lone defect in a bulk crystal. They are of the same bond at a surface, at an interface or in a film, where its strain, screening and charge differ. Our shift was too large in 13 of the 14 where our defect was charged (mostly O–H), and too small in 15 of the 22 where it was neutral. On 6 shifts between two forms of a guest, mostly in heavily doped or implanted samples, r²SCAN's mean miss was 2.55 eV (89%), with every sign right. Most of that miss is from two shifts in SiO₂ between forms of opposite charge, which it made about 2.5 times too large.", "known_error": "In our tests in r²SCAN, a cell about twice as large moved 35 shifts at 16 charged defects by a mean 0.02 eV (1.5% of their mean size) and at most 0.08, and 12 shifts at 6 neutral ones by a mean 0.04 eV (6%) and at most 0.15, at a deep defect in silicon. A cutoff of 600 eV with harder PAW files for the light elements moved 20 shifts by a mean 0.01 eV (0.7%). Like atoms' core levels in the perfect cells differ by up to 0.04 eV, and mostly by under 0.01, so a shift of under 0.1 eV means little. Searching 61 defects again, with three times the random moves, found a lower state at 7 of their 183 stable charges (4%).", "notes": ["With one k-point, atoms that should be alike beside a deep defect in silicon can differ in their places and shifts, and the most shifted of them is the one given. ", "This PAW file for As freezes the shallow 3d shell that holds the hole, which can put its shifts off, above all beside O or F. ", "In our tests on a few gas molecules, the frozen core of this PAW file for Si made Si 2p shifts about 10% larger than all-electron ΔSCF's in PySCF with bonds to F or Cl, and about 20% with bonds to O."], "lines": [{"line": "As 3d", "atom": "As1", "which": "the defect's own As", "neighbours_in_r²SCAN": "3 Si at 2.37 to 2.38 Å", "against": "the line of As_Si(+1) in the same crystal", "shift_eV": {"r²SCAN": -1.13, "HSE06": -1.16, "PBEsol": -1.0}, "agreement_between_methods": "The three methods agree on the sign. They span 0.16 eV, or 15% of their mean size.", "parts_in_r²SCAN_eV": {"initial_state": -1.18, "screening": 0.05}, "alignment_and_images_included_in_r²SCAN_eV": 0.0, "reference_sites_in_r²SCAN": [{"neighbours": "4 Si at 2.42 Å"}]}, {"line": "Se 3d", "atom": "Se2", "which": "the defect's own Se", "neighbours_in_r²SCAN": "3 Si at 2.39 Å", "against": "the line of Se_Si(0) in the same crystal", "note": "With the hole in the reference the far atoms feel only part of the charge that they do of a hole in the perfect crystal (64% in r²SCAN, 72% in HSE06 and 62% in PBEsol). So some charge may have fallen towards that hole, or another final state may lie close by, and this shift is less sure.", "shift_eV": {"r²SCAN": 0.04, "HSE06": 0.07, "PBEsol": 0.03}, "agreement_between_methods": "The three methods agree that it's within 0.1 eV of zero. They span 0.04 eV.", "parts_in_r²SCAN_eV": {"initial_state": -0.19, "screening": 0.23}, "alignment_and_images_included_in_r²SCAN_eV": 0.19, "reference_sites_in_r²SCAN": [{"neighbours": "4 Si at 2.51 to 2.56 Å"}]}, {"line": "Si 2p", "atom": "Si6", "which": "the Si whose bonds the defect changes most, or one of several such, which is on or near a site of its own, 2.4 Å from the nearest part of the defect", "neighbours_in_r²SCAN": "3 Si at 2.33 to 2.35 Å and 1 Se at 2.39 Å", "against": "the line of Si in the perfect crystal", "note": "With the hole the lowest empty level lies only 0.17 eV in PBEsol above the highest filled one, at this k-point. So some charge may have fallen towards that hole, or another final state may lie close by, and this shift is less sure.", "shift_eV": {"r²SCAN": 1.03, "HSE06": 1.09, "PBEsol": 0.92}, "agreement_between_methods": "The three methods agree on the sign. They span 0.17 eV, or 17% of their mean size.", "parts_in_r²SCAN_eV": {"initial_state": 1.06, "screening": -0.03}, "alignment_and_images_included_in_r²SCAN_eV": 0.21, "reference_sites_in_r²SCAN": [{"neighbours": "4 Si at 2.36 Å"}]}], "structure_in_r²SCAN": {"shape": "One As lies on a 4-fold site of Si, with 3 Si at 2.37 to 2.38 Å. One Se lies 0.82 Å from a 4-fold site of Si, with 3 Si at 2.39 Å. Those two atoms are 3.18 Å apart.", "largest_force_eV_per_Å": 0.03, "triplet_above_the_closed_shell_at_this_structure_and_k_point_eV": 0.92, "nearest_and_most_shifted_atoms": {"columns": "atom, x, y and z (Å from the defect's middle), and initial-state shift (eV; As 3d, Se 3d and Si 2p) from its own site in the perfect crystal, or for one of the defect's own atoms from its reference", "rows": ["As1 -0.916 0.925 0.916 -1.18", "Se2 0.916 -0.925 -0.916 -0.19", "Si3 0.383 2.325 2.325 +0.48", "Si4 -2.325 2.325 -0.383 +0.48", "Si5 -2.320 -0.385 2.321 +0.49", "Si6 1.944 -1.951 0.976 +1.06", "Si7 -0.976 -1.951 -1.944 +1.06", "Si8 1.944 0.974 -1.944 +1.05", "Si9 0.464 -3.246 -3.245 +0.26", "Si10 3.245 -3.246 -0.464 +0.26", "Si11 3.246 -0.462 -3.246 +0.26", "Si12 1.771 3.633 0.932 +0.28", "Si13 -0.932 3.633 -1.770 +0.28", "Si14 -3.634 0.931 -1.768 +0.29", "Si15 1.769 0.931 3.634 +0.29", "Si16 -3.633 -1.771 0.932 +0.29", "Si17 0.410 2.278 -3.159 +0.40", "Si18 3.159 2.278 -0.410 +0.40"]}, "references": {"As_Si(+1)": "One As lies on a 4-fold site of Si, with 4 Si at 2.42 Å.", "Se_Si(0)": "One Se lies on a 4-fold site of Si, with 4 Si at 2.51 to 2.56 Å."}, "primitive_cell_Å": ["0.0000 2.7221 -2.7221", "-2.7221 -2.7221 0.0000", "0.0000 2.7221 2.7221"], "supercell_matrix": [[-3, -6, -3], [-3, 0, 3], [-3, 0, -3]], "nearest_image_Å": 16.3}, "run_times": ["r²SCAN relaxation in VASP, with core levels and a triplet's single point, 2 runs (216 atoms): 715 to 2,218 s each on 16 vCPUs (AMD EPYC).", "r²SCAN relaxation of the perfect cell in VASP, with core levels and Bader charges (216 atoms): 466 s on 16 vCPUs (AMD EPYC).", "r²SCAN relaxation in VASP, with core levels, a triplet's single point and Bader charges (216 atoms): 805 s on 16 vCPUs (AMD EPYC).", "r²SCAN single point in VASP, and its Bader charges in critic2 (216 atoms): 447 s on 16 vCPUs (Intel Xeon).", "r²SCAN single points without a core hole and with each, in VASP, from a semilocal warm-up, 4 runs (216 atoms): 488 to 852 s each on 16 vCPUs (AMD EPYC, Intel Xeon).", "HSE06 single point without a core hole, in VASP, from a semilocal warm-up, 4 runs (216 atoms): 894 to 1,365 s each on 16 vCPUs (AMD EPYC, Intel Xeon).", "HSE06 single point with a core hole, in VASP, from a semilocal warm-up, 6 runs (216 atoms): 870 to 1,427 s each on 16 vCPUs (AMD EPYC, Intel Xeon).", "PBEsol single points without a core hole and with each, in VASP, from a semilocal warm-up, 4 runs (216 atoms): 297 to 598 s each on 16 vCPUs (AMD EPYC).", "PBEsol single point without a core hole, in VASP, from a semilocal warm-up (216 atoms): 156 s on 16 vCPUs (AMD EPYC)."]}